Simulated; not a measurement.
{"formula": "Mn3SbO8", "space_group": "P6_3mc", "property": "magnetic ground state among collinear orders", "method": {"name": "r²SCAN+U (U = 1.7 eV on Mn)", "program": "dft", "known_error": "On oxides and halides with a U in our tests, it told rightly whether a magnet has a net moment or is an antiferromagnet in 158 of 184, missed measured ordered moments by 0.3 μB on average, and gave an order to 10 of 11 that really have none. Its competing phases and elements may have used any of our builds. Put on one zero, their energies agreed within 0.13 meV per atom in nine of ten, but about one magnetic run in fifty ended in another state."}, "notes": ["The moments are spins alone, and a site's is that within a sphere whose radius is about 0.4 of its atom's shortest bond.", "A label such as O1 counts that element's sites, in the structure's order.", "The values with spin–orbit coupling rest on a further run, with no atom moved and the spins started along c. All the others leave it out.", "The polarisation is averaged over about 0.1 eV."], "caution": "Some of these results are doubtful; see the notes after them.", "structure": {"cell": {"a": 5.798, "c": 9.207}, "sites": [["Mn", "6c", 0.1676, 0.8324, 0], ["Sb", "2b", "1/3", "2/3", 0.277], ["O", "2a", 0, 0, 0.0951], ["O", "2b", "1/3", "2/3", 0.8999], ["O", "6c", 0.1664, 0.8336, 0.3888], ["O", "6c", 0.4814, 0.5186, 0.1269]], "relaxed_in": "r²SCAN+U (U = 1.7 eV on Mn)", "starting_structure": "a calculated one from the Alexandria database"}, "values": {"magnetic_order": "ferromagnetic", "kind_of_order_is_decided_in_this_method": true, "net_moment_μB_per_formula_unit": 10.0, "magnetisation_T": 0.87, "site_moments_μB": {"Mn": 2.97, "O1": -0.05, "O2": -0.08, "O4": -0.07}, "spin_polarisation_at_fermi_level_percent": 100, "whole_band_gap_of_the_insulating_spin_eV": 3.59, "with_spin_orbit": {"sizes_of_spin_moments_μB": {"Mn": 2.97}, "net_spin_moment_μB_per_formula_unit": 10.0}, "without_it_on_the_same_k_points": {"sizes_of_spin_moments_μB": {"Mn": 2.97}, "net_spin_moment_μB_per_formula_unit": 10.0}, "list_of_orders": [{"order": "parallel spins", "energy_meV_per_magnetic_atom": 0}, {"order": "spins opposed in none of the Mn–Mn pairs at 2.88 Å, none at 2.91 Å and half at 4.90 Å", "energy_meV_per_magnetic_atom": 13.0}, {"order": "spins opposed in none of the Mn–Mn pairs at 2.88 Å, none at 2.91 Å and all at 4.90 Å", "energy_meV_per_magnetic_atom": 28}, {"order": "spins opposed in 2/3 of the Mn–Mn pairs at 2.88 Å, 2/3 at 2.91 Å and 1/3 at 4.90 Å", "energy_meV_per_magnetic_atom": 32}]}, "ground_state": {"method": "r²SCAN+U", "program": "dft", "energy_above_hull_meV_per_atom": 95}, "notes_on_the_results": {"notes": ["By their coarse meshes of k-points, the list's energies can be several meV off.", "This is the lowest state found from ten collinear starts. The list's distances and energies, per Mn, are from rougher runs with fewer k-points, on the structure relaxed from parallel spins. With the two compared states relaxed and with the full k-points, the best other state lies 11.9 meV per Mn higher. The list leaves out further states, from +33 up.", "The electrons with a U may settle in several states, and this is the lowest that a search found in this cell.", "The ground state's Fermi level lies about 0.5 eV above a gap of about 1.4 eV, with 2 electrons between them for every 24 atoms. It is a half-metal, with its gap in the minority spin.", "The crystal comes out as a metal with its U, which suits insulators: a U favours moments, and an order of charges or orbitals that would open a gap can be missed."]}}